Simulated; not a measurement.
{"title": "C₂H₅* → C₂H₅(g), at a surface As atom on GaAs(001)-c(4×4)β", "sort": "desorption of a radical", "process": "epitaxy on GaAs from the vapour, or its doping, pretreatment or contamination", "equation": "C₂H₅* → C₂H₅(g)", "surface": "GaAs(001)-c(4×4)β: blocks of three As dimers on a whole layer of As. It is clean but for the reacting site. The site is the two atoms of one dimer (As and As), of which the first bears C₂H₅ and the second nothing. The step takes place at the first of those two atoms. That dimer is the middle one of its block. In the equation, * marks a group on the surface.", "series": [{"series": "desorption of a radical, as the reaction changes (crystal: GaAs; face: (001)-c(4×4)β; cover of the other sites: none; other atom's group: nothing; at a surface As atom)", "what_changes": "the reaction", "here": "C₂H₅* → C₂H₅(g)"}, {"series": "desorption of a radical, as the crystal changes (reaction: C₂H₅* → C₂H₅(g); face: (001)-c(4×4)β; cover of the other sites: none; other atom's group: nothing; at a surface As atom)", "what_changes": "the crystal", "here": "GaAs"}, {"series": "desorption of a radical, as the face changes (reaction: C₂H₅* → C₂H₅(g); crystal: GaAs; cover of the other sites: none; other atom's group: nothing)", "what_changes": "the face", "here": "(001)-c(4×4)β, at a surface As atom"}], "method": {"slab": "The slab has 8 atomic layers, and was built at the bulk's r²SCAN+rVV10 lattice constants. Its lowest two layers are held, as is the underside's ending of H on three dangling bonds in four. The top's reconstruction and cover were chosen, and weren't tested against others. For this record DFT relaxed all but the 28 held atoms of the slab's 81 (Ga₂₄As₃₈C₂H₁₇), in a periodic cell of 11.30 by 11.30 Å at 90° (1.28 nm²) that is 27.5 Å high.", "dft": "Plane-wave PAW DFT in our DFT code, with a cutoff of 510 eV (around which the plane waves fade out), a 2×2 mesh of k-points shifted from Γ by 0.5 and 0.5 of a step, Gaussian smearing of 0.02 eV and a dipole correction. Each gas is one molecule in a box, at the same cutoff. Structures were converged on r²SCAN+rVV10's own forces, to 0.03 eV/Å unless a doubt says otherwise, by our optimiser, in which a learned potential only chooses the next point. Each energy is then a single point with a search for lower electronic states, magnetic ones included. The values in HSE06-D3(BJ), rev-vdW-DF2, RPBE and ωB97M-V are such single points on r²SCAN+rVV10's structures, and not those methods' own minima or saddles. RPBE has no dispersion term, so can put a state that dispersion binds, as it does a large adsorbed molecule, far too high.", "search": "Where a state's sites or forms were searched, that was done with the potential PET-MAD (PET-MAD-S 1.6, learned from r²SCAN without spin), with D3(BJ) added. DFT relaxed the lowest few, and its lowest is given, passing over any that were seen to have split or swapped atoms. A lower form may exist."}, "known_errors": ["Too few measurements were found to check this sort of step. Against the measured barrier to methyl's desorption from GaAs(001), whose face and coverage needn't be ours, r²SCAN+rVV10 was 0.37 eV too low (19% of its size). On the same structures the error was 0.26 eV (13%) in HSE06-D3(BJ), 0.36 eV (18%) in rev-vdW-DF2, 0.74 eV (38%) in RPBE.", "On our structures, mostly of non-metals, VASP's single points repeated 133 of r²SCAN+rVV10's barriers to 0.008 eV on average (1% of their mean size), and 159 reaction energies to 0.012 eV (1%). A finer k-mesh moved such values by under 0.01 eV on average (under 1%), and by 0.17 eV at most.", "Energies are electronic ones, extrapolated to no smearing, with no zero-point, thermal or entropy terms and no spin–orbit coupling. They hold for this slab and coverage, and the slab's size wasn't varied for this case."], "values": [{"quantity": "desorption energy", "definition": "The energy that it takes to break the As–C bond and carry the radical to the gas, with the surface relaxed before and after. No path between the two was calculated.", "eV": {"r²SCAN+rVV10": 1.17, "HSE06-D3(BJ)": 1.29, "rev-vdW-DF2": 1.32, "RPBE": 0.67}, "agreement": "The slab's 3 methods with dispersion agree on the sign, and span 0.15 eV, or 13% of r²SCAN+rVV10's value. RPBE, without dispersion, has the same sign as r²SCAN+rVV10."}], "notes": ["In HSE06-D3(BJ) the total moment of the state “the surface before” doesn't fit the number of electrons, since levels are partly filled over the k-points. A state with a gap may lie lower in that method."], "states": {"about": "All of these are r²SCAN+rVV10's, unless a key names another method. An atom's number is its place in the cell, and a bonded neighbour is any atom within about 1.3 times the sum of the covalent radii, which at a saddle can be a mere contact. Bader's charges are left out where their basins were doubtful, and on a slab with covalent bonds between like atoms, where their signs can mislead. Löwdin's are on another scale, and are too positive by the electrons that their orbitals miss, as their mean shows. Atoms' moments are Hirshfeld's. A slab's gap and edges are those of the whole thin slab at its k-points, surface states and underside included, so they aren't the material's own. Those points omit Γ, so they can overstate even the slab's gap, and serve only to compare states. Where a molecule has no bound empty level, its LUMO is a state of its box. The dipole is the whole cell's, and is positive where its positive end is on top.", "each": [{"state": "the surface before", "formula": "Ga₂₄As₃₈C₂H₁₇", "forms_relaxed_by_dft": 2, "bonded_neighbours_Å": {"As4": "C75 1.97, As11 2.54, As10 2.54, As6 2.56", "C75": "H80 1.09, H81 1.09, C76 1.52, As4 1.97"}, "loewdin_charges_e": {"As4": 0.39, "C75": -0.41, "mean of all atoms": 0.03}, "gap_eV": {"r²SCAN+rVV10": 0.0, "HSE06-D3(BJ)": 0.0}, "dipole_e_Å": -0.1, "positions_Å": "As4 6.32 6.32 16.35; As6 8.11 8.11 16.76; As10 7.34 4.22 15.37; As11 4.22 7.34 15.37; C75 5.84 5.85 18.20; C76 4.78 4.76 18.24; H80 6.77 5.53 18.68; H81 5.51 6.77 18.68"}, {"state": "the surface after", "formula": "Ga₂₄As₃₈H₁₂", "forms_relaxed_by_dft": 2, "bonded_neighbours_Å": {"As4": "As10 2.50, As11 2.50, As6 2.57"}, "loewdin_charges_e": {"As4": 0.08, "mean of all atoms": 0.03}, "gap_eV": {"r²SCAN+rVV10": 1.23, "HSE06-D3(BJ)": 1.66}, "band_edges_from_the_vacuum_eV": {"r²SCAN+rVV10": {"highest_filled": -5.29, "lowest_empty": -4.06}, "HSE06-D3(BJ)": {"highest_filled": -5.51, "lowest_empty": -3.84}}, "dipole_e_Å": -0.42, "positions_Å": "As4 6.20 6.20 16.72; As6 8.02 8.02 16.73; As10 7.18 4.41 15.28; As11 4.41 7.18 15.28"}, {"state": "C₂H₅ in the gas", "formula": "C₂H₅", "bonded_neighbours_Å": {"C1": "H6 1.08, H7 1.08, C2 1.48"}, "loewdin_charges_e": {"C1": -0.3, "mean of all atoms": 0.04}, "moments_muB": {"molecule": 1.0, "C1": 0.74}, "homo_lumo_gap_eV": {"r²SCAN+rVV10": 3.42, "HSE06-D3(BJ)": 4.01}}]}, "run_times": ["relaxations with the learned potential PET-MAD and D3(BJ), 2 runs (74 to 81 atoms): 23 to 26 s each on 8 vCPUs (AMD EPYC, Intel Xeon).", "r²SCAN+rVV10 relaxation in our DFT code, with the learned potential PET-MAD choosing the steps, 4 runs (74 to 81 atoms): 61 to 1,014 s each on 16 vCPUs (AMD EPYC, AMD EPYC 9755).", "r²SCAN+rVV10 single point in our DFT code, with a search for lower electronic states, 4 runs (74 to 81 atoms): 113 to 232 s each on 16 vCPUs (AMD EPYC, Intel Xeon).", "rev-vdW-DF2 single point in our DFT code, with a search for lower electronic states, 2 runs (74 to 81 atoms): 330 to 340 s each on 16 vCPUs (AMD EPYC 9755, Intel Xeon).", "RPBE single point in our DFT code, with a search for lower electronic states, 2 runs (74 to 81 atoms): 81 to 418 s each on 16 vCPUs (AMD EPYC, Intel Xeon).", "HSE06-D3(BJ) single point in our DFT code, with a search for lower electronic states (81 atoms): 793 s on 32 vCPUs (Intel Xeon).", "HSE06-D3(BJ) single point in our DFT code, with a search for lower electronic states (74 atoms): 681 s on 16 vCPUs (AMD EPYC).", "ωB97M-V single point in our DFT code, with a search for lower electronic states (74 atoms): 5,072 s on 16 vCPUs (AMD EPYC 9755).", "r²SCAN+rVV10 relaxation of a molecule in our DFT code, with the learned potential PET-MAD choosing the steps (7 atoms): 41 s on 8 vCPUs (AMD EPYC).", "r²SCAN+rVV10 single point of a molecule in our DFT code, with a search for lower electronic states (7 atoms): 25 s on 8 vCPUs (AMD EPYC).", "rev-vdW-DF2 single point of a molecule in our DFT code, with a search for lower electronic states (7 atoms): 16 s on 8 vCPUs (AMD EPYC).", "RPBE single point of a molecule in our DFT code, with a search for lower electronic states (7 atoms): 10 s on 8 vCPUs (AMD EPYC).", "HSE06-D3(BJ) single point of a molecule in our DFT code, with a search for lower electronic states (7 atoms): 13 s on 8 vCPUs (AMD EPYC).", "ωB97M-V single point of a molecule in our DFT code, with a search for lower electronic states (7 atoms): 29 s on 8 vCPUs (AMD EPYC)."]}